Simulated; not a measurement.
{"formula": "NaLuGeO4", "space_group": "Pnma", "property": "band gap", "method": {"name": "HSE06, without phonons or spin–orbit coupling, but for the values that name the coupling", "program": "dft"}, "notes": ["The change that spin–orbit coupling makes to the gap is from HSE06 made self-consistent with it.", "Coordinates of k are in the reciprocal axes of the conventional cell."], "values": {"band_gap_eV": 5.51, "gap_type": "indirect, but nearly direct", "valence_top_at": "zone-boundary point k = (0.5, 0, 0.5)", "conduction_bottom_at": "Γ", "least_direct_gap_eV": 5.54, "least_direct_gap_at": "Γ", "band_gap_with_spin_orbit_eV": 5.51, "least_direct_gap_with_spin_orbit_eV": 5.52}, "structure": {"cell": {"a": 11.248, "b": 6.337, "c": 5.233}, "sites": [["Na", "4a", 0, 0, 0], ["Lu", "4c", 0.2233, 0.25, 0.4957], ["Ge", "4c", 0.4023, 0.25, 0.0531], ["O", "4c", 0.047, 0.25, 0.3278], ["O", "4c", 0.3891, 0.25, 0.7245], ["O", "8d", 0.1753, 0.5401, 0.7092]], "relaxed_in": "r²SCAN", "starting_structure": "a calculated one from the Materials Project"}, "ground_state": {"method": "r²SCAN", "program": "dft", "energy_above_hull_meV_per_atom": 0, "band_gap_eV": 4.25, "magnetic_order": "none"}, "notes_on_the_results": {"on_the_method": {"known_error": "In our tests on crystals other than halides to which it gave 4 to 6 eV, HSE06 missed 14 measured band gaps by 0.4 eV on average, nearly always too narrow, and 28 edges of absorption by as much, either way."}}, "run_times": {"this_property": ["HSE06 single point with band energies (28 atoms, 18 k-points, bands at 6 k-points): 52 s on 16 vCPUs (AMD EPYC).", "r²SCAN+SOC single point with band energies (28 atoms, 18 k-points, with a search for the band edges over many further k-points): 26 s on 16 vCPUs (AMD EPYC).", "HSE06+SOC single point with band energies (28 atoms, 18 k-points, bands at 1 k-point): 2.6 min on 32 vCPUs (AMD EPYC).", "Together these used 1.7 vCPU-hours."]}}